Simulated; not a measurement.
{"formula": "Hg2CdSe2S", "space_group": "Cmc2_1", "property": "refractive index and optical absorption", "method": {"name": "r²SCAN+rVV10 by independent particles, moved to HSE06's gap, without excitons, local fields, phonons or spin–orbit coupling", "program": "dft"}, "caution": "Some of these results are doubtful; see the notes after them.", "structure": {"cell": {"a": 12.823, "b": 7.397, "c": 6.99}, "sites": [["Hg", "8b", 0.1622, 0.1732, 0], ["Cd", "4a", 0, 0.3433, 0.4815], ["Se", "8b", 0.1637, 0.1685, 0.618], ["S", "4a", 0, 0.3398, 0.1191]], "relaxed_in": "r²SCAN+rVV10", "starting_structure": "a calculated one from the Alexandria database"}, "values": {"refractive_index_at_589_nm": null, "onset_of_direct_absorption_at_1_per_μm_eV": null}, "ground_state": {"method": "r²SCAN+rVV10", "program": "dft", "energy_above_hull_meV_per_atom": 39, "magnetic_order": "none"}, "notes_on_the_results": {"notes": ["The unshifted direct gap is under 0.15 eV. The dipoles grow as one over that gap, and a shift doesn't shrink them, so the absorption near the edge can be far too high. So none of the figures in these notes is given as a value.", "Optical spectrum by independent particles, in the DFT code with r²SCAN+rVV10, without excitons, local fields, phonons or spin–orbit coupling. Every transition is moved up by 0.53 eV, which makes the least direct gap 0.62 eV, as in HSE06. That is also its band gap.", "The transition across r²SCAN+rVV10's least direct gap, at Γ, is allowed: its Kane energy 2|p|²/m is 5.42 eV, as a mean over polarisations (8.2 along a, 8.1 along b and 0.00 along c). That is summed over the 2 transitions within about 0.03 eV of the lowest. Another strong one lies only 0.11 eV higher, and isn't counted.", "Averaged over polarisations, absorption reaches 1 per μm (10⁴ cm⁻¹) at 0.65 eV, which is 0.03 eV above the band gap of 0.62 eV, and 10 per μm at 2.17 eV. At 589 nm (2.10 eV) it is 9.7 per μm.", "Some polarisation reaches 1 per μm at 0.63 eV, and at 0.75 eV all of them do, a spread of 0.12 eV. By axis, it is first reached at 0.63 eV along a, 0.64 eV along b and 0.75 eV along c.", "Up to 8 eV, the mean ε₂ has peaks of 7.5 at 4.3 eV and 8.4 at 7.0 eV.", "With the ions held, the mean permittivity is 8.62 in the static limit, for a long-wave index of 2.94 and a birefringence of 0.069. At 589 nm the mean refractive index is 2.81 (2.79 along a, 2.80 along b and 2.83 along c), with a birefringence of 0.038. That photon's energy lies above the direct gap, so the index there is the real part of a complex one, and can change fast with the wavelength. The mean index rises by 0.0607 from 656 to 486 nm, for an Abbe number of 29.8, which doesn't count, since the crystal absorbs at or near those wavelengths.", "Sunlight (AM1.5G) offers 61.5 mA/cm² above the band gap of 0.62 eV, of which a film 500 nm thick on a mirror, with no reflection at its front, absorbs 60.4. With only the radiative loss of a perfect absorber with that gap, the film's efficiency would be 19.4%.", "The shift exceeds the gap that it corrects, so the strength of the absorption near the edge is uncertain. If p, d or f levels of Hg form a band edge, spin–orbit coupling mixes them, which can shrink the spread between polarisations.", "The remaining notes are on the crystal's structure and ground state.", "In r²SCAN+rVV10, a gap as narrow as this crystal's is often half the real one, or less."], "on_the_method": {"known_error": "Our tests don't cover a spectrum that fails its checks."}}, "run_times": {"this_property": ["HSE06 single point (12 atoms, 60 k-points): 30 s on 16 vCPUs (AMD EPYC).", "HSE06 single point with band energies (12 atoms, 60 k-points, bands at 5 k-points): 99 s on 16 vCPUs (AMD EPYC).", "r²SCAN+rVV10 single point with independent-particle optics, 2 runs (12 atoms, 200 k-points): 25 s (1 k-point for the optics, 16 empty bands) and 20 min (60 empty bands) on 16 vCPUs (AMD EPYC).", "Together these used 5.9 vCPU-hours."]}}